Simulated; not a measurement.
{"formula": "Pd3In7", "space_group": "Im-3m", "property": "lattice thermal conductivity", "of": {"temperature_K": 300}, "method": {"name": "the phonons' Boltzmann equation with three-phonon, four-phonon and isotope scattering but none by electrons, and wave-like tunnelling between branches, on forces from r²SCAN", "program": "The DFT code, phono3py 4.13 and FourPhonon 1.3, with our own scripts for the force constants", "known_error": "In our test on six metals, against the lattice's part in published calculations that have the electrons' scattering, three came within 15% and three were about 2 to 4 times too high, and four carbides and nitrides that we checked for their high values were 4 to 9 times too high."}, "notes": ["The conductivity is a mean over directions, for the perfect lattice as it is at 0 K, whether or not that survives to this temperature.", "The force constants were fitted to the forces in 34 randomly displaced supercells, without the long-range forces of Born charges, which need a gap.", "In r²SCAN the crystal has no gap, or one of under 0.1 eV. Heat that electrons carry, which is most of a good metal's, is left out, and so is their scattering of phonons. In our test, InAs, InSb and black phosphorus, whose calculated gaps are under 0.1 eV, came within 13% of their measured conductivities. Cu, TiC and θ-TaN came within 15% of the lattice's part in published calculations that have that scattering, but W was 4 times as high. Al was about 2 to 3.5 times as high as published even without it.", "The strongest bonds set the cubic forces' share, which says little of a loosely held atom.", "The carriers' medians are weighted by the heat that each mode carries, and that of the free path needn't be the product of the other two. These medians follow whichever modes still carry the heat, so more scattering can raise them.", "Branches are counted from the lowest at each wavevector.", "The phonons' mesh has 343 wavevectors, and a listed mode's share of the heat is that of all its equivalent wavevectors together. The modes nearest Γ also stand for the longer waves that the mesh misses, so their shares, and those of the lowest frequencies, depend on the mesh.", "Tunnelling between branches is in the conductivity, and is left out of the shares of the heat and of the medians. Tunnelling isn't calculated again for any figure in grains, with one isotope or without four-phonon scattering.", "The grains' walls are taken to scatter every phonon.", "The heat capacity and the diffusivity too are the vibrations' alone.", "The supercells' electrons are smeared by 0.2 eV, which weakens any anomaly that comes from the Fermi surface.", "Wavevectors q are in the reciprocal axes of the conventional cell."], "values": {"conductivity_W_per_m_K": 1.9, "isotopically_pure_conductivity_W_per_m_K": 1.9, "conductivity_in_100_nm_grains_W_per_m_K": 1.2, "lattice_thermal_diffusivity_mm2_per_s": 1.0, "isochoric_heat_capacity_MJ_per_m3_K": 1.88, "heat_carriers": {"median_free_path_nm": 43, "median_speed_km_per_s": 1.9, "median_lifetime_ps": 21, "percent_of_heat_capacity_that_carries_half_the_heat": 0.39}, "frequency_below_which_heat_is_carried_cm-1": {"50%": 28, "90%": 78}, "percent_of_heat_by_frequency_cm-1": {"0 to 20": 26, "20 to 30": 30, "30 to 40": 11, "40 to 50": 13, "50 to 60": 6, "60 to 70": 3, "70 to 80": 3, "80 to 90": 3, "90 to 100": 2, "over 100": 5}, "percent_of_heat_by_branch": {"1": 25, "2": 26, "3": 22, "4": 6, "5": 0, "6": 0, "7 to 60": 20}, "modes_that_carry_the_most_heat": [{"branch": 3, "at": "q = (1/7, 1/7, 0)", "equivalent_wavevectors": 12, "frequency_cm-1": 28, "speed_km_per_s": 3.8, "lifetime_ps": 34, "percent_of_heat": 18.2}, {"branch": 1, "at": "q = (1/7, 1/7, 0)", "equivalent_wavevectors": 12, "frequency_cm-1": 14, "speed_km_per_s": 1.9, "lifetime_ps": 84, "percent_of_heat": 11.3}, {"branch": 2, "at": "q = (1/7, 1/7, 0)", "equivalent_wavevectors": 12, "frequency_cm-1": 16, "speed_km_per_s": 2.2, "lifetime_ps": 62, "percent_of_heat": 10.9}, {"branch": 4, "at": "q = (2/7, 1/7, 1/7)", "equivalent_wavevectors": 24, "frequency_cm-1": 47, "speed_km_per_s": 3.5, "lifetime_ps": 9.4, "percent_of_heat": 6.1}, {"branch": 2, "at": "q = (2/7, 1/7, 1/7)", "equivalent_wavevectors": 24, "frequency_cm-1": 26, "speed_km_per_s": 1.9, "lifetime_ps": 23, "percent_of_heat": 4.7}, {"branch": 1, "at": "q = (2/7, 1/7, 1/7)", "equivalent_wavevectors": 24, "frequency_cm-1": 25, "speed_km_per_s": 1.8, "lifetime_ps": 23, "percent_of_heat": 4.1}, {"branch": 3, "at": "q = (2/7, 0, 0)", "equivalent_wavevectors": 6, "frequency_cm-1": 40, "speed_km_per_s": 3.7, "lifetime_ps": 15, "percent_of_heat": 3.2}, {"branch": 2, "at": "q = (3/7, 2/7, 1/7)", "equivalent_wavevectors": 48, "frequency_cm-1": 38, "speed_km_per_s": 1.6, "lifetime_ps": 9.4, "percent_of_heat": 2.1}], "heat_capacity_weighted_anharmonic_linewidth_percent_of_frequency": 3.6, "cubic_forces_at_classical_thermal_displacements_percent_of_harmonic": 24, "four_phonon_percent_of_heat_carrying_phonons_scattering": 7, "tunnelling_percent_of_conductivity": 11}, "structure": {"cell": {"a": 9.503}, "sites": [["Pd", "12e", 0.3483, 0, 0], ["In", "12d", 0.25, 0, 0.5], ["In", "16f", 0.1618, 0.1618, 0.1618]], "relaxed_in": "r²SCAN", "starting_structure": "a calculated one from the Materials Project"}, "ground_state": {"method": "r²SCAN", "program": "dft", "energy_above_hull_meV_per_atom": 0, "magnetic_order": "none"}, "notes_on_the_results": {"notes": ["The conductivity would be 7% higher without four-phonon scattering, and unchanged in the relaxation-time approximation.", "Our own correction for the longest sound waves, which phono3py's mesh samples poorly, gives 18% of the conductivity.", "A separate calculation of its harmonic spectrum, by frozen waves, found no imaginary mode at its own wavevectors."]}, "run_times": {"this_property": ["Drawing of randomly displaced supercells: 2 s on 4 vCPUs (Intel Xeon).", "r²SCAN single point, 38 runs: from 65 s (80 atoms, 2×2×2 k-mesh) to 30 min (100 atoms, 36 k-points) on 16 vCPUs, summing to 3.1 h.", "phono3py and FourPhonon, phonon Boltzmann transport with three-phonon scattering and randomly sampled four-phonon processes, after a fit of force constants to given forces (20 atoms, 343 three-phonon q-points): 65 s on 16 vCPUs (AMD EPYC).", "Together these used 50 vCPU-hours."]}}